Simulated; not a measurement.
{"formula": "In6S7", "space_group": "P2_1/m", "property": "the gap in a hybrid whose exact exchange follows the crystal's screening at every distance", "method": {"name": "a range-separated dielectric-dependent hybrid, starting from the crystal as relaxed in r²SCAN", "program": "dft", "run_in": "DD-RSH-CAM with spin–orbit coupling", "in_general": "DD-RSH-CAM (Chen et al., 2018, Phys. Rev. Materials 2, 073803) has full exact exchange at short range, and at long range a share 1/ε∞, by r²SCAN. Elements beyond Ni bring spin–orbit coupling, except beside some lanthanides. Zero-point motion is omitted. On 37 semiconductors without O or Cu, at measured cells, its mean error was 0.16 eV, and plain HSE06's 0.22. Many oxides' gaps are 0.5 to 1 eV too wide. The DFT code gives the permittivity, the screening and the levels. Our own scripts fit the range, and find the band edges, taking levels between the k-mesh's points from a like hybrid of shorter range."}, "notes": ["The DFT code calculated the crystal as relaxed in r²SCAN, with no atom moved, and made its orbitals self-consistent in the dielectric-dependent hybrid DD-RSH-CAM. Here its share of exact exchange falls from 100% at short range to 11.4% at long range, and the rest is PBE's. The share is half way down when two electrons are 0.39 Å apart."], "structure": {"cell": {"a": 9.168, "b": 3.906, "c": 17.39, "beta": 101.98}, "sites": [["In", "2e", 0.0239, 0.25, 0.1035], ["In", "2e", 0.0711, 0.25, 0.6238], ["In", "2e", 0.327, 0.25, 0.9689], ["In", "2e", 0.4719, 0.25, 0.7768], ["In", "2e", 0.6442, 0.25, 0.4531], ["In", "2e", 0.8172, 0.25, 0.6875], ["S", "2e", 0.1163, 0.25, 0.8485], ["S", "2e", 0.1671, 0.25, 0.4971], ["S", "2e", 0.2381, 0.25, 0.2286], ["S", "2e", 0.537, 0.25, 0.0894], ["S", "2e", 0.5583, 0.25, 0.5898], ["S", "2e", 0.7511, 0.25, 0.324], ["S", "2e", 0.8313, 0.25, 0.9675]], "relaxed_in": "r²SCAN", "starting_structure": "a measured one from the Crystallography Open Database"}, "values": {"band_gap_by_DD-RSH-CAM_in_eV": 0.93, "excess_of_the_least_direct_gap_over_the_band_gap_by_DD-RSH-CAM_in_eV": 0, "electronic_permittivity_by_r²SCAN": 8.76, "inverse_range_of_the_screening_in_Å⁻¹": 1.23}, "notes_on_the_results": {"notes": ["The share at long range is the inverse of the electronic permittivity, which by perturbation theory in r²SCAN is 8.76, the mean of the principal values 8.57, 8.61 and 9.10.", "The inverse range, μ = 1.23 Å⁻¹, is fitted to the screening, as calculated at 1386 wavevectors in the random-phase approximation on r²SCAN's bands.", "Band gap in DD-RSH-CAM, with spin–orbit coupling: 0.93 eV, direct, at the zone-boundary point k = (0, 0, 0.5). Without the coupling the band gap is the same. The change that the coupling makes was found on a coarser k-mesh. Here k is in the reciprocal axes of the conventional cell."]}, "run_times": {"this_calculation": ["r²SCAN DFPT permittivity and Born charges with their ground state (26 atoms, 72 k-points, further k-points of its own for the field's response): 3.6 min on 16 vCPUs (AMD EPYC).", "RPA@r²SCAN dielectric matrix at one q-point with its ground state (26 atoms, 2 k-points, 2,541 empty bands, 100 eV screening cutoff): 2.3 min on 16 vCPUs (AMD EPYC).", "DD-RSH-CAM single point (26 atoms, 30 k-points): 4.1 min on 32 vCPUs (AMD EPYC).", "DD-RSH-CAM single point (26 atoms, 15 k-points): 1.8 min on 16 vCPUs (AMD EPYC).", "DD-RSH-CAM's screened stand-in single point with band energies (26 atoms, 30 k-points, bands at 4 k-points): 4.2 min on 32 vCPUs (AMD EPYC).", "DD-RSH-CAM's screened stand-in single point with band energies (26 atoms, 15 k-points, bands at 5 k-points): 8.7 min on 16 vCPUs (Intel Xeon).", "r²SCAN+SOC single point with band energies (26 atoms, 24 k-points, with a search for the band edges over many further k-points): 67 s on 16 vCPUs (Intel Xeon).", "DD-RSH-CAM+SOC single point (26 atoms, 15 k-points): 14 min on 32 vCPUs (AMD EPYC).", "DD-RSH-CAM's screened stand-in+SOC single point with band energies (26 atoms, 15 k-points, bands at 1 k-point): 74 min on 8 vCPUs (AMD EPYC).", "Together these used 26 vCPU-hours."]}}